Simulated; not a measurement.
{"reaction": "SnH3(nPr) → SnH4 + propene", "what": "β-Hydride elimination from nPr in trihydrido(propyl)tin, in the gas", "ligands": {"nPr": "propyl"}, "about": "Each species is calculated as one uncharged molecule in vacuum, in its lowest form found, whatever its form in a real solid, liquid or vapour. Molecules are chosen to fill series, and some have never been made.", "series": ["β-Hydride elimination from nPr in MH3(nPr), in the gas", "β-Hydride elimination from X in SnH3X, in the gas", "β-Hydride elimination from nPr in Sn(nPr)Z3, in the gas"], "method": {"program": "The DFT code, in Gaussian basis sets, with all electrons and scalar relativity (X2C).", "structures": "Shapes, conformers and spins were searched with the learned potential OrbMol-v2. The lowest few of each spin were then relaxed in PBE0-D3(BJ), which also gave the harmonic vibrations. That used x2c-TZVPPall on C and H, and the energies' basis on other atoms.", "energies": "Single points on those structures, each with a search for lower electronic states, in x2c-TZVPPall (quadruple zeta from K on) with added diffuse functions, and with no counterpoise correction. Open shells are unrestricted, and so is a singlet where that lowers it. Each species has the spin that is lowest in ωB97M-V, which is the main method. ωB97M(2) is a double hybrid.", "CCSD(T)": "On restricted Hartree–Fock orbitals, in x2c-TZVPPall, plus MP2's change on going to x2c-QZVPPall with added diffuse functions. Hf to Hg instead have cc-pwCVTZ-PP and cc-pwCVQZ-PP, with core potentials. The valence is correlated, with any shells just under it, and the rest is frozen. It isn't extrapolated to a complete basis.", "thermal_terms": "An ideal gas at 1 bar, of rigid rotors with PBE0-D3(BJ)'s unscaled harmonic vibrations. The entropy of modes under about 100 cm⁻¹ is damped by Grimme's formula. Only one conformer counts, so entropies and free energies of floppy molecules are rough. All the methods share these terms, and the spin–orbit shift.", "charges_and_bond_orders": "Intrinsic charges and spin populations come from the DFT code's own form of intrinsic atomic orbitals, and bond orders are Wiberg–Mayer indices in similar orbitals.", "spin_orbit_coupling": "Its shift is that of self-consistent two-component PBE0, in a triple-zeta basis with spin–orbit core potentials on heavy atoms. A light degenerate radical has its first-order lowering instead, and a free F, Cl or Br atom has its hydride's shift plus that lowering (an atom's from the DFT code's built-in PBE atom)."}, "check_against_measurements": "This kind of step is unchecked, as the check had no such case. On 16 measured enthalpies of reductive elimination (of H2, CH4, SiH4 or a halogen, mostly from groups 13 and 14), ωB97M-V is off by a mean of 11 kJ/mol (3.7%), and passes the marks that were set beforehand.", "check_of_the_search": "Of 139 random reactions that were searched again, with 2.5 times the effort and other random starts, 0 of 263 species and 2 of 32 saddles came out over 4 kJ/mol lower. The largest fall in a barrier was 41 kJ/mol (13%). The reaction enthalpies moved by a mean of 0.1 kJ/mol (0.04%). That leaves out 1 whose repeat hadn't ended.", "products_less_reactants": {"enthalpy_at_298_K_kJ_per_mol": {"ωB97M-V": 92.6, "PBE0-D3(BJ)": 103.7, "r²SCAN-D4": 94.6, "ωB97M(2)": 95.9, "CCSD(T)": 93.9}, "agreement": "The 5 values agree on its sign. They span 11 kJ/mol, or 12% of ωB97M-V's.", "its_parts_kJ_per_mol": {"ωB97M-V electronic energy": 110.2, "spin–orbit shift": 0.0, "PBE0-D3(BJ) zero-point energy": -20.2, "heating to 298 K": 2.6}, "PBE0-D3(BJ)_entropy_at_298_K_J_per_mol_K": 139, "ωB97M-V_Gibbs_energy_at_1_bar_kJ_per_mol": {"298 K": 51, "500 K": 22, "700 K": -7}, "D3(BJ)_dispersion's_part_of_PBE0's_value_kJ_per_mol": 8.7}, "barrier": {"path": "One step, in the reactant's spin, in which a hydrogen moves from the ligand's β carbon to the centre, through a four-membered ring. No other mechanism was searched, and one may be faster.", "search": "It's the lowest found in 16 tries with the learned potential OrbMol-v2, refined in PBE0-D3(BJ). It was followed downhill to both sides in PBE0-D3(BJ) too.", "check_against_measurements": "This reaction counts as unchecked, as the check had too few cases like it. A check on 9 measured activation energies (of β-hydride elimination from alkyls of B, Al and Ga, and of the decay of SiH4, Si2H6 and GeH4) missed its marks, as only 5 gave a saddle in PBE0. With ωB97M-V added for such saddles, 9 of the same cases give one, and ωB97M-V is off by a mean of 10 kJ/mol (6.3%), and most on Si2H6, whose saddle lies under its products. Its changes between like molecules are 83% off, and too few are clear for a verdict.", "from_the_separate_reactants_to_the_saddle_without_tunnelling": {"enthalpy_at_298_K_kJ_per_mol": {"ωB97M-V": 329.0, "PBE0-D3(BJ)": 320.2, "r²SCAN-D4": 307.7, "ωB97M(2)": 336.6, "CCSD(T)": 334.4}, "agreement": "The 5 values agree on its sign. They span 29 kJ/mol, or 9% of ωB97M-V's.", "its_parts_kJ_per_mol": {"ωB97M-V electronic energy": 349.5, "spin–orbit shift": 0.2, "PBE0-D3(BJ) zero-point energy": -19.9, "heating to 298 K": -0.8}, "PBE0-D3(BJ)_entropy_at_298_K_J_per_mol_K": -1, "ωB97M-V_Gibbs_energy_at_1_bar_kJ_per_mol": {"298 K": 329, "500 K": 329, "700 K": 327}, "D3(BJ)_dispersion's_part_of_PBE0's_value_kJ_per_mol": -2.2}, "saddle_in_PBE0-D3(BJ)": {"imaginary_wavenumber_cm⁻¹": 1044, "breaking": [{"bond": "C–H", "length_Å": 1.801, "order": 0.21}, {"bond": "Sn–C", "length_Å": 2.432, "order": 0.33}], "forming": [{"bond": "Sn–H", "length_Å": 1.926, "order": 0.4}], "moving_hydrogen's_intrinsic_charge_e": -0.27, "centre's_intrinsic_charge_e": 0.81, "atoms_Å": "Sn 0.000 0.000 0.000; H -1.486 -0.899 0.359; H 0.466 0.586 1.551; H 0.860 -1.174 -0.934; C 0.159 3.466 -0.712; C -0.268 2.214 -1.392; C -1.477 1.592 -1.097; H -0.389 4.293 -1.178; H -0.104 3.454 0.347; H 1.228 3.644 -0.814; H 1.169 1.326 -0.766; H 0.175 2.025 -2.364; H -2.074 1.946 -0.265; H -1.963 0.964 -1.832"}}, "rates": {"method": "Transition-state theory for this one path, with no tunnelling or recrossing. It's capped where the step or its reverse would outrun the collisions of hard spheres 5 Å across. It's the forward rate alone, in the high-pressure limit, so a small molecule at a reactor's pressure can be far slower, and a surface far faster. The rates aren't checked against measurements, and an error of 10 kJ/mol changes one 8-fold at 300 °C. The methods share their entropies, whose error can be tenfold too, and isn't in the spread.", "200 °C": {"log10_of_the_rate_per_s": {"ωB97M-V": -23.3, "PBE0-D3(BJ)": -22.3, "r²SCAN-D4": -20.9, "ωB97M(2)": -24.1, "CCSD(T)": -23.9}, "spread_across_methods_in_powers_of_ten": 3.2, "in_ωB97M-V": {"set_by": "the saddle", "ΔH_kJ_per_mol": 329, "log10_of_the_prefactor_of_exp(−ΔH/RT)_per_s": 13.1}}, "300 °C": {"log10_of_the_rate_per_s": {"ωB97M-V": -16.8, "PBE0-D3(BJ)": -16.0, "r²SCAN-D4": -14.9, "ωB97M(2)": -17.5, "CCSD(T)": -17.3}, "spread_across_methods_in_powers_of_ten": 2.6, "in_ωB97M-V": {"set_by": "the saddle", "ΔH_kJ_per_mol": 330, "log10_of_the_prefactor_of_exp(−ΔH/RT)_per_s": 13.2}}, "400 °C": {"log10_of_the_rate_per_s": {"ωB97M-V": -12.3, "PBE0-D3(BJ)": -11.6, "r²SCAN-D4": -10.6, "ωB97M(2)": -12.9, "CCSD(T)": -12.7}, "spread_across_methods_in_powers_of_ten": 2.2, "in_ωB97M-V": {"set_by": "the saddle", "ΔH_kJ_per_mol": 330, "log10_of_the_prefactor_of_exp(−ΔH/RT)_per_s": 13.3}}}, "species": [{"species": "SnH3(nPr)", "name": "trihydrido(propyl)tin", "formula": "C3H10Sn", "spin": "singlet", "starts_relaxed": {"by the learned potential": 24, "by DFT, until clearly higher": 3}, "in_PBE0-D3(BJ)": {"bonds_to_the_centre": [{"ligand": "H", "count": 3, "distances_Å": {"Sn–H": 1.712}, "bond_order": 0.95, "relaxed_force_constant_N_per_m": 216, "ligand's_intrinsic_charge_e": -0.14}, {"ligand": "nPr", "count": 1, "distances_Å": {"Sn–C": 2.149}, "bond_order": 0.91, "relaxed_force_constant_N_per_m": 210, "ligand's_intrinsic_charge_e": -0.24}], "angles_degrees": {"C–Sn–H": [110, 111], "H–Sn–H": [109]}, "centre's_charge_e": {"intrinsic": 0.68, "Bader": 1.42}, "dipole_moment_D": 0.97, "highest_filled_level_eV": -7.81, "orbital_gap_eV": 7.56, "zero_point_energy_kJ_per_mol": 297.6, "entropy_at_298_K_J_per_mol_K": 354, "strongest_harmonic_infrared_bands_[cm⁻¹,km/mol]": [[687, 260], [726, 80], [1924, 494], [3038, 42], [3116, 82]], "atoms_Å": "Sn 0.000 0.000 0.000; H -1.416 -0.924 0.269; H 0.990 -0.079 1.396; H 0.861 -0.672 -1.320; C 0.374 4.371 -0.956; C 0.738 2.923 -0.666; C -0.485 2.050 -0.423; H -0.260 4.445 -1.843; H -0.177 4.810 -0.120; H 1.263 4.982 -1.128; H 1.400 2.885 0.205; H 1.320 2.522 -1.502; H -1.070 2.430 0.419; H -1.146 2.060 -1.295"}}, {"species": "SnH4", "name": "tin tetrahydride", "formula": "H4Sn", "spin": "singlet", "starts_relaxed": {"by the learned potential": 16, "by DFT, until clearly higher": 3}, "in_PBE0-D3(BJ)": {"bonds_to_the_centre": [{"ligand": "H", "count": 4, "distances_Å": {"Sn–H": 1.706}, "bond_order": 0.96, "relaxed_force_constant_N_per_m": 222, "ligand's_intrinsic_charge_e": -0.14}], "angles_degrees": {"H–Sn–H": [109, 110]}, "centre's_charge_e": {"intrinsic": 0.55, "Bader": 1.38}, "dipole_moment_D": 0.0, "highest_filled_level_eV": -9.16, "orbital_gap_eV": 8.84, "zero_point_energy_kJ_per_mol": 68.0, "entropy_at_298_K_J_per_mol_K": 229, "strongest_harmonic_infrared_bands_[cm⁻¹,km/mol]": [[682, 427], [1955, 525]], "atoms_Å": "Sn 0.000 0.000 0.000; H 1.240 -0.938 -0.701; H 0.524 1.616 0.150; H -0.377 -0.620 1.543; H -1.387 -0.060 -0.990"}}, {"species": "propene", "name": "propene", "formula": "C3H6", "smiles": "C=CC", "spin": "singlet"}], "run_times": ["search over shapes, conformers and spins, with the learned potential OrbMol-v2, 3 runs (5 to 14 atoms): 14 to 62 s each on 4 vCPUs (AMD EPYC).", "PBE0-D3(BJ) relaxations and vibrations, in the DFT code, 3 runs (5 to 14 atoms): 12 to 102 s each on 4 vCPUs (AMD EPYC).", "single points in four functionals, with PBE0's charges and bond orders, in the DFT code, 4 runs (5 to 14 atoms): 25 to 129 s each on 4 vCPUs (AMD EPYC).", "PBE0 single points without and with spin–orbit coupling, in the DFT code, 4 runs (5 to 14 atoms): 4 to 11 s each on 4 vCPUs (AMD EPYC).", "CCSD(T) in a triple-zeta basis, and MP2 in a quadruple-zeta one, in the DFT code, 2 runs (14 atoms): 45 to 53 s each on 16 vCPUs (AMD EPYC).", "CCSD(T) in a triple-zeta basis, and MP2 in a quadruple-zeta one, in the DFT code (5 atoms): 11 s on 4 vCPUs (AMD EPYC).", "CCSD(T) in a triple-zeta basis, and MP2 in a quadruple-zeta one, in the DFT code (9 atoms): 7 s on 8 vCPUs (AMD EPYC).", "search for the saddle point, with the learned potential OrbMol-v2 (14 atoms): 217 s on 4 vCPUs (AMD EPYC).", "PBE0-D3(BJ) saddle search and vibrations, in the DFT code (14 atoms): 411 s on 4 vCPUs (AMD EPYC)."]}